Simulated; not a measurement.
{"formula": "Sr2MoO5", "space_group": "P1", "property": "refractive index and optical absorption", "method": {"name": "r²SCAN by independent particles, moved to HSE06's gap, without excitons, local fields, phonons or spin–orbit coupling", "program": "dft", "known_error": "In our tests on 54 crystals with direct gaps over 1.2 eV, it missed the refractive index measured below the gap by 3% on average, while Abbe numbers were about a quarter too high, and absorption near the edge was often only half the measured."}, "notes": ["The onsets share the error of HSE06's gap. In our tests on 25 oxides of early transition metals to which it gave 2 to 4 eV, HSE06 missed the measured gap, mostly an edge of absorption, by 0.4 eV on average, and was usually too wide.", "Coordinates of k are in the reciprocal axes of the conventional cell.", "The remaining notes are on the crystal's structure and ground state.", "The gap in r²SCAN is typically 20 to 30% too narrow, by our tests."], "structure": {"cell": {"a": 4.094, "b": 11.025, "c": 11.653, "alpha": 90.01, "beta": 90.03, "gamma": 90.13}, "sites": [["Sr", "1a", 0, 0, 0], ["Sr", "1a", 0.0018, 0.4998, 0.9296], ["Sr", "1a", 0.0087, 0.0083, 0.6485], ["Sr", "1a", 0.4815, 0.2941, 0.5], ["Sr", "1a", 0.4857, 0.2852, 0.1486], ["Sr", "1a", 0.4863, 0.7937, 0.43], ["Sr", "1a", 0.4991, 0.7855, 0.7813], ["Sr", "1a", 0.9906, 0.5084, 0.2809], ["Mo", "1a", 0.4266, 0.7272, 0.0953], ["Mo", "1a", 0.5748, 0.2271, 0.8344], ["Mo", "1a", 0.9138, 0.0664, 0.3347], ["Mo", "1a", 0.9155, 0.5668, 0.5953], ["O", "1a", 0.001, 0.8996, 0.8266], ["O", "1a", 0.0043, 0.2211, 0.8363], ["O", "1a", 0.4843, 0.0722, 0.3364], ["O", "1a", 0.486, 0.5731, 0.5936], ["O", "1a", 0.4944, 0.3943, 0.3265], ["O", "1a", 0.4941, 0.1672, 0.6947], ["O", "1a", 0.4956, 0.1366, 0.9606], ["O", "1a", 0.5008, 0.8846, 0.0755], ["O", "1a", 0.5019, 0.3845, 0.8539], ["O", "1a", 0.5049, 0.6365, 0.9692], ["O", "1a", 0.5056, 0.6674, 0.235], ["O", "1a", 0.507, 0.8942, 0.6032], ["O", "1a", 0.9861, 0.4092, 0.5759], ["O", "1a", 0.9912, 0.3993, 0.1029], ["O", "1a", 0.9888, 0.9092, 0.3545], ["O", "1a", 0.9917, 0.1572, 0.4608], ["O", "1a", 0.9939, 0.6569, 0.4688], ["O", "1a", 0.9969, 0.7211, 0.0933], ["O", "1a", 0.9951, 0.1265, 0.1951], ["O", "1a", 0.9984, 0.6268, 0.7348]], "relaxed_in": "r²SCAN", "starting_structure": "a calculated one from the Alexandria database"}, "values": {"refractive_index_at_long_wavelengths": 1.92, "electronic_permittivity": 3.69, "refractive_index_at_589_nm": 1.97, "refractive_index_at_589_nm_by_polarisation": {"at 28° from b": 1.95, "at 28° from a": 1.97, "nearly perpendicular to the ab plane": 2.0}, "birefringence_at_long_wavelengths": 0.042, "birefringence_at_589_nm": 0.049, "abbe_number": 24, "onset_of_direct_absorption_at_1_per_μm_eV": 3.4, "onset_above_band_gap_eV": 0.2, "onset_of_direct_absorption_at_10_per_μm_eV": 5.52, "direct_absorption_at_589_nm_per_μm": 0, "efficiency_of_an_ideal_solar_cell_0.5_μm_thick_by_direct_absorption_percent": 1.7}, "ground_state": {"method": "r²SCAN", "program": "dft", "energy_above_hull_meV_per_atom": 69, "magnetic_order": "none"}, "notes_on_the_results": {"notes": ["Every transition is moved up by 1.03 eV, which makes the least direct gap 3.32 eV, as in HSE06. The band gap in HSE06 is 3.20 eV, and without phonons nothing is absorbed between the two.", "The transition across r²SCAN's least direct gap, at the zone-boundary point k = (0, 0, 0.5), is forbidden or nearly so: its Kane energy 2|p|²/m is under 0.01 eV. The first transition at that point whose mean Kane energy is 1 eV or more lies 2.54 eV higher.", "Some polarisation reaches 1 per μm at 3.33 eV, and at 3.54 eV all of them do, a spread of 0.20 eV. The first polarisation lies along c and the last nearly perpendicular to the bc plane, 89° apart.", "Up to 10 eV, the mean ε₂, smoothed, has peaks of 0.76 at 3.8 eV, 7.0 at 5.9 eV, 6.3 at 8.4 eV and 4.6 at 9.6 eV."]}, "run_times": {"this_property": ["HSE06 single point with band energies (32 atoms, 20 k-points, bands at 4 k-points): 55 s on 32 vCPUs (AMD EPYC).", "r²SCAN single point with independent-particle optics, 2 runs (32 atoms, 32 k-points): 54 s (1 k-point for the optics, 108 empty bands) and 11 min (167 empty bands) on 16 vCPUs (AMD EPYC).", "Together these used 3.8 vCPU-hours."]}}